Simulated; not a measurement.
{"material": "amorphous SiO₂/largely crystalline HfO₂ with an oxide layer of 50% Sn and 50% Ti, at 10.9×10¹⁴ cations/cm²", "family": "thinner and thicker dipole layers between amorphous silica and largely crystalline hafnia", "design": {"dopant": "Ti", "codopant": "Sn", "share": 50, "cations": 12}, "added_cations_1e14_per_cm2": {"Sn": 5.44, "Ti": 5.44}, "method": "Learned potentials made this structure. NEP89 quenched the two films, and PET-MAD relaxed them, and then, with every mass set to 25 u, melted the middle of the stack at 5000 K, held it at 3200 K for 4.5 ps, cooled it to 1400 K in 9 ps and then to 100 K, and relaxed it. r²SCAN at 500 eV (PAW, Γ point, dipole correction) then relaxed it for up to 12 steps, towards 0.12 eV/Å. Atoms tagged 0 stayed where the potentials put them, and those tagged 2 moved as one body. The undoped stacks' and crystalline oxides' values were calculated beforehand in the DFT code, with the same PAW files. A threshold shift is the vacuum step of a blank, which is the same stack with a layer of HfO₂, less this stack's. The blank's layer has as many cations as this one. What HSE06 adds to the blank is taken from a blank with eight. No cell was tested for whether bonds still join the silica to the hafnia.", "check_against_measurements": "At this dose the method failed its check. With La, Al and Y, mean shifts from the blank were 0.37 V off, where predicting no shift gives 0.29, though the three came out in the measured order. From the stack with no layer, which wasn't the check's zero, they were 0.20 V off. The measured values were interpolated or scaled from other doses, and the other elements and quantities are unchecked at this one. No measured shift was compared for Sn. Measured with Ti alone, in other stacks: about +0.25 V for 1 nm of its oxide (Maeng et al., Applied Physics Letters 96, 082905, 2010).", "limits": "There is no silicon channel, gate metal or fixed charge, and the layer was put at the interface by hand. The potentials have no explicit long-range electrostatics. PET-MAD's energies favour large dipoles more than r²SCAN's do, so it probably exaggerates differences between layers. The slab's free faces can set its gap. The melt's height is fixed by an assumed volume for each oxide, which the added thickness mostly repeats.", "note": "This is one small glass. Its step scatters from glass to glass by 0.6 to 1.2 V, depending on the layer, so only the mean of many is a prediction. A state's shares are as the DFT code divides it among the atoms, and another division would give other shares.", "zero_of_the_shifts": "The blank only adds HfO₂ to HfO₂, which should shift nothing, yet its vacuum step lies 0.41 ± 0.05 V from that of the stack with no layer, for an unknown cause. So the zero of these shifts is unsure by about that much, and those from the blank were mostly more negative than the measured ones. This layer's mean shift is negative from the blank and positive from the stack with no layer, so the calculation doesn't show which way it moves a threshold.", "threshold_shift_of_all_cells_V": {"mean": -0.137, "standard_error": 0.065, "cells": 120, "mean_from_the_stack_with_no_layer": 0.294}, "r2SCAN": {"vacuum_step_hafnia_less_silica_eV": -1.714, "slab_gap_eV": 2.301, "highest_filled_state_shares": {"O": 0.95, "Si": 0.02, "Hf": 0.01, "Sn": 0.01, "Ti": 0.02}, "lowest_empty_state_shares": {"O": 0.49, "Si": 0.01, "Hf": 0.02, "Sn": 0.38, "Ti": 0.1}, "threshold_shift_V": 0.042, "largest_force_left_eV_per_angstrom": 0.375, "dopants": {"Sn": {"effective_coordination_number": 4.95, "oxygen_bond_angstrom": 2.03, "share_of_its_oxygens_on_Si": 0.31, "share_of_its_oxygens_on_Hf": 0.35}, "Ti": {"effective_coordination_number": 4.14, "oxygen_bond_angstrom": 1.874, "share_of_its_oxygens_on_Si": 0.28, "share_of_its_oxygens_on_Hf": 0.28}}, "Si_O_Si_bridges": 41, "oxygens_on_one_Si": 14, "O_O_bonds": 0}, "structure_from_the_learned_potentials": {"cell_angstrom": [10.5, 10.5, 31.0], "elements": "O O O O O Si Si O Si Si Si Si O O O O O O Si O O O Si O Si Si O Si Si O O O O O O Si O O O O Si O O O O Si Si Si O O O Si Si Si O O O O O O O Si O O O Si O O Si Si O O Hf O O O Hf Hf O O O O Hf O O Hf O O Hf O Hf O O O Hf O O O O O Hf Hf O O O O O O O Hf O O O O O O O Hf Hf Hf Hf O O O O O Hf O O Hf Hf O O Hf Hf O O Hf Hf O Hf Hf O O Sn O Sn O O O O O O Ti O O O O Sn O O O Ti Sn O O Ti O O O Sn O O O Ti Ti Sn Ti O O", "tags": "000111011101001011000011101100111010001100010100101011000010011110001111122112112121112111222211122221122222211211121122211122222212112112111221111111111111111111111111111111111111", "positions_angstrom": [[0.65, 7.372, 8.93], [7.923, 1.244, 9.158], [8.606, 9.774, 6.146], [1.393, 2.815, 16.11], [7.45, 7.855, 13.447], [8.112, 6.507, 10.225], [7.054, 9.508, 6.588], [6.934, 6.474, 11.3], [8.253, 2.79, 9.517], [6.288, 7.533, 12.361], [3.577, 5.791, 7.52], [4.73, 10.034, 11.212], [9.646, 9.429, 8.453], [1.666, 3.479, 5.594], [8.956, 7.878, 10.423], [0.365, 2.667, 7.692], [2.878, 2.616, 13.026], [1.145, 4.399, 10.502], [6.63, 6.561, 7.324], [2.725, 1.775, 7.215], [2.504, 6.864, 6.921], [7.392, 6.573, 8.768], [3.964, 3.703, 12.591], [1.786, 0.752, 11.776], [6.868, 2.975, 12.199], [6.426, 0.661, 8.896], [5.557, 0.534, 10.229], [10.152, 4.12, 11.003], [10.016, 9.482, 6.885], [9.395, 3.806, 5.821], [9.71, 2.792, 10.18], [9.177, 5.315, 10.446], [5.018, 6.802, 12.954], [0.58, 0.2, 6.702], [7.814, 1.717, 12.587], [1.262, 1.297, 7.705], [8.175, 3.65, 8.134], [7.003, 2.709, 5.894], [7.235, 3.401, 10.652], [1.846, 6.746, 11.366], [0.353, 3.848, 6.545], [1.536, 0.612, 9.133], [5.041, 6.431, 7.612], [4.258, 0.318, 12.544], [3.737, 4.37, 6.775], [1.317, 7.096, 12.924], [5.783, 1.675, 6.204], [3.136, 2.977, 6.21], [10.054, 3.839, 12.58], [4.432, 2.27, 5.477], [1.34, 8.681, 13.343], [7.929, 3.869, 6.547], [2.379, 5.424, 10.541], [1.858, 10.304, 10.493], [6.676, 9.743, 8.161], [6.801, 7.912, 6.418], [5.627, 1.62, 7.838], [6.175, 0.134, 5.762], [2.326, 0.402, 14.38], [0.434, 5.36, 7.162], [0.163, 8.031, 6.468], [10.208, 8.487, 9.64], [0.637, 9.269, 10.668], [4.386, 4.425, 14.004], [5.748, 8.838, 11.538], [0.928, 6.899, 7.374], [2.892, 5.455, 8.952], [7.207, 5.324, 6.437], [2.845, 1.0, 12.991], [0.008, 3.424, 16.72], [3.547, 4.713, 11.419], [2.287, 6.173, 13.831], [10.232, 2.568, 20.091], [1.54, 0.171, 23.51], [10.284, 8.276, 25.521], [0.037, 4.956, 17.341], [6.863, 7.851, 20.068], [3.287, 1.587, 23.994], [3.32, 9.357, 21.643], [1.599, 1.106, 19.626], [6.788, 0.218, 25.465], [5.108, 8.952, 19.893], [10.285, 6.836, 23.997], [9.675, 8.848, 15.082], [1.476, 6.41, 19.799], [8.503, 5.069, 21.372], [5.035, 7.95, 23.707], [8.58, 6.419, 19.889], [1.546, 10.432, 21.371], [4.999, 1.333, 20.15], [5.036, 9.424, 25.096], [8.547, 5.422, 23.511], [3.286, 0.218, 25.467], [8.533, 7.948, 23.709], [3.322, 2.597, 20.167], [1.525, 3.633, 19.953], [10.255, 4.042, 21.624], [6.782, 8.276, 25.523], [5.036, 2.702, 23.704], [6.788, 5.467, 25.466], [5.036, 4.173, 25.094], [1.533, 5.109, 21.373], [10.297, 9.306, 21.72], [10.289, 5.467, 25.471], [3.286, 5.469, 25.468], [3.287, 8.278, 25.521], [8.547, 0.17, 23.511], [1.538, 5.421, 23.512], [10.288, 0.216, 25.468], [10.325, 7.8, 20.235], [10.391, 2.332, 17.989], [8.536, 2.699, 23.708], [3.113, 1.377, 21.866], [10.361, 1.341, 21.788], [10.162, 7.55, 18.124], [1.536, 7.949, 23.71], [8.536, 3.679, 19.826], [3.316, 7.909, 20.145], [3.285, 6.838, 23.996], [6.784, 6.838, 23.997], [1.536, 9.423, 25.096], [6.87, 9.268, 21.613], [6.747, 6.575, 21.781], [3.43, 2.422, 18.126], [5.041, 0.175, 23.51], [10.288, 3.026, 25.518], [8.537, 9.422, 25.096], [6.784, 3.028, 25.52], [1.539, 2.699, 23.707], [1.539, 4.172, 25.096], [8.583, 10.413, 21.409], [3.288, 3.027, 25.52], [1.519, 8.934, 19.979], [5.08, 5.174, 21.35], [6.785, 1.589, 23.995], [10.325, 6.549, 21.87], [8.63, 9.009, 19.859], [8.54, 4.173, 25.095], [5.107, 10.358, 21.43], [6.865, 1.311, 21.849], [6.829, 2.43, 20.02], [10.288, 1.586, 23.994], [5.037, 5.423, 23.51], [3.327, 6.592, 21.784], [9.013, 9.284, 17.463], [10.144, 0.879, 14.021], [2.848, 8.969, 16.547], [1.67, 7.281, 16.205], [10.249, 6.684, 13.205], [5.044, 3.871, 19.653], [3.092, 7.882, 18.171], [6.737, 3.99, 21.554], [5.096, 6.453, 19.67], [8.968, 7.364, 14.35], [7.406, 7.781, 17.976], [5.32, 5.806, 15.92], [6.398, 1.647, 18.074], [1.089, 10.133, 16.537], [9.156, 2.585, 13.803], [5.196, 3.606, 16.844], [9.279, 3.294, 15.644], [8.548, 1.206, 19.891], [1.515, 6.3, 17.681], [1.819, 1.371, 17.469], [7.074, 5.153, 17.966], [3.343, 9.618, 10.423], [4.992, 1.756, 17.054], [5.585, 2.059, 15.195], [3.607, 0.274, 17.053], [5.272, 2.884, 12.128], [5.016, 5.258, 17.939], [4.14, 8.446, 15.21], [7.199, 3.876, 13.605], [3.005, 5.308, 17.753], [5.794, 3.827, 15.075], [8.435, 6.254, 17.68], [4.035, 6.579, 14.609], [0.642, 10.018, 14.499], [8.558, 6.417, 15.843], [3.363, 4.085, 21.618]]}, "structure_after_r2SCAN": {"cell_angstrom": [10.5, 10.5, 31.0], "elements": "O O O O O Si Si O Si Si Si Si O O O O O O Si O O O Si O Si Si O Si Si O O O O O O Si O O O O Si O O O O Si Si Si O O O Si Si Si O O O O O O O Si O O O Si O O Si Si O O Hf O O O Hf Hf O O O O Hf O O Hf O O Hf O Hf O O O Hf O O O O O Hf Hf O O O O O O O Hf O O O O O O O Hf Hf Hf Hf O O O O O Hf O O Hf Hf O O Hf Hf O O Hf Hf O Hf Hf O O Sn O Sn O O O O O O Ti O O O O Sn O O O Ti Sn O O Ti O O O Sn O O O Ti Ti Sn Ti O O", "tags": "000111011101001011000011101100111010001100010100101011000010011110001111122112112121112111222211122221122222211211121122211122222212112112111221111111111111111111111111111111111111", "positions_angstrom": [[0.65, 7.372, 8.93], [7.923, 1.244, 9.158], [8.606, 9.774, 6.146], [1.691, 3.048, 15.81], [7.404, 7.895, 13.422], [8.141, 6.513, 10.191], [7.054, 9.508, 6.588], [7.005, 6.449, 11.308], [8.241, 2.787, 9.495], [6.277, 7.515, 12.285], [3.577, 5.791, 7.52], [4.755, 10.024, 11.177], [9.646, 9.429, 8.453], [1.666, 3.479, 5.594], [8.978, 7.879, 10.428], [0.365, 2.667, 7.692], [2.898, 2.567, 13.08], [1.148, 4.369, 10.39], [6.63, 6.561, 7.324], [2.725, 1.775, 7.215], [2.504, 6.864, 6.921], [7.392, 6.573, 8.768], [3.924, 3.703, 12.608], [1.831, 0.705, 11.812], [6.873, 3.02, 12.158], [6.426, 0.661, 8.896], [5.557, 0.564, 10.234], [10.167, 4.135, 10.915], [10.016, 9.482, 6.885], [9.395, 3.806, 5.821], [9.678, 2.768, 10.207], [9.195, 5.31, 10.357], [4.999, 6.733, 12.789], [0.58, 0.2, 6.702], [7.843, 1.79, 12.607], [1.262, 1.297, 7.705], [8.175, 3.65, 8.134], [7.003, 2.709, 5.894], [7.198, 3.403, 10.613], [1.81, 6.734, 11.296], [0.353, 3.848, 6.545], [1.536, 0.612, 9.133], [5.041, 6.431, 7.612], [4.329, 0.293, 12.544], [3.737, 4.37, 6.775], [1.27, 7.109, 12.813], [5.783, 1.675, 6.204], [3.136, 2.977, 6.21], [10.146, 3.957, 12.518], [4.432, 2.27, 5.477], [1.209, 8.709, 13.251], [7.929, 3.869, 6.547], [2.366, 5.4, 10.497], [1.868, 10.299, 10.48], [6.676, 9.743, 8.161], [6.801, 7.912, 6.418], [5.627, 1.62, 7.838], [6.175, 0.134, 5.762], [2.434, 0.294, 14.403], [0.434, 5.36, 7.162], [0.163, 8.031, 6.468], [10.218, 8.494, 9.629], [0.645, 9.275, 10.668], [4.284, 4.496, 13.999], [5.778, 8.826, 11.467], [0.928, 6.899, 7.374], [2.892, 5.455, 8.952], [7.207, 5.324, 6.437], [2.926, 0.962, 12.982], [0.311, 3.655, 16.438], [3.485, 4.661, 11.413], [2.235, 6.223, 13.748], [10.673, 2.917, 19.812], [2.007, 0.468, 23.155], [10.751, 8.573, 25.165], [0.325, 5.193, 17.062], [7.275, 8.105, 19.584], [3.754, 1.884, 23.638], [3.823, 9.663, 21.268], [2.021, 1.432, 19.321], [7.256, 0.514, 25.11], [5.561, 9.26, 19.469], [10.752, 7.133, 23.642], [9.645, 9.08, 15.191], [1.956, 6.699, 19.461], [8.929, 5.396, 21.036], [5.503, 8.247, 23.351], [9.06, 6.841, 19.588], [2.024, 10.724, 21.048], [5.43, 1.646, 19.827], [5.504, 9.721, 24.74], [9.015, 5.719, 23.156], [3.754, 0.515, 25.111], [9.0, 8.245, 23.354], [3.745, 2.899, 19.868], [1.972, 3.96, 19.623], [10.683, 4.354, 21.308], [7.25, 8.573, 25.168], [5.503, 2.999, 23.348], [7.255, 5.764, 25.11], [5.504, 4.47, 24.739], [1.99, 5.4, 21.065], [10.742, 9.563, 21.391], [10.756, 5.764, 25.115], [3.754, 5.766, 25.113], [3.754, 8.575, 25.166], [9.015, 0.467, 23.156], [2.006, 5.718, 23.156], [10.756, 0.513, 25.113], [10.854, 8.085, 19.949], [10.76, 2.603, 17.731], [9.004, 2.996, 23.353], [3.537, 1.678, 21.514], [10.828, 1.625, 21.446], [10.705, 7.663, 17.811], [2.003, 8.246, 23.355], [8.98, 4.064, 19.45], [3.782, 8.211, 19.791], [3.752, 7.135, 23.64], [7.251, 7.134, 23.642], [2.004, 9.72, 24.741], [7.46, 9.521, 21.022], [7.178, 6.874, 21.368], [3.832, 2.715, 17.785], [5.508, 0.472, 23.155], [10.756, 3.323, 25.162], [9.004, 9.719, 24.74], [7.252, 3.325, 25.164], [2.006, 2.996, 23.351], [2.006, 4.469, 24.74], [9.104, 10.748, 21.043], [3.756, 3.324, 25.165], [1.998, 9.25, 19.626], [5.525, 5.476, 21.031], [7.253, 1.886, 23.64], [10.818, 6.837, 21.526], [9.405, 9.538, 19.217], [9.007, 4.47, 24.74], [5.62, 10.634, 21.053], [7.32, 1.552, 21.481], [7.296, 2.712, 19.688], [10.755, 1.883, 23.639], [5.505, 5.72, 23.154], [3.791, 6.896, 21.417], [9.753, 9.302, 17.216], [10.258, 0.987, 13.869], [3.186, 9.221, 16.192], [1.99, 7.577, 15.886], [10.178, 6.764, 13.072], [5.45, 4.181, 19.319], [3.466, 8.064, 17.798], [7.18, 4.274, 21.202], [5.509, 6.765, 19.296], [8.988, 7.533, 14.209], [8.056, 8.171, 17.552], [5.475, 5.917, 15.647], [6.889, 1.726, 17.8], [1.011, 10.371, 16.516], [9.249, 2.699, 13.684], [5.977, 3.791, 16.715], [9.508, 3.447, 15.477], [9.01, 1.594, 19.586], [1.971, 6.562, 17.407], [2.138, 1.675, 17.233], [7.446, 5.641, 17.82], [3.353, 9.609, 10.428], [5.394, 1.966, 16.907], [5.561, 2.185, 15.054], [3.771, 0.47, 16.867], [5.278, 2.925, 12.196], [5.384, 5.473, 17.646], [4.39, 8.562, 14.848], [7.249, 4.008, 13.5], [3.372, 5.465, 17.365], [5.867, 3.974, 14.862], [8.966, 6.351, 17.426], [4.019, 6.657, 14.465], [0.672, 10.092, 14.365], [8.832, 6.448, 15.602], [3.816, 4.374, 21.304]]}, "run_times": ["melt and quench of 2 cells with the learned potential PET-MAD, 64 runs (180 atoms): 2,502 to 6,397 s each on 4 vCPUs (AMD EPYC, Intel Xeon).", "r²SCAN relaxation, 127 runs (180 atoms): 124 to 801 s each on 16 vCPUs (AMD EPYC, Intel Xeon).", "HSE06 single point, 4 runs (180 atoms): 538 to 1,555 s each on 16 vCPUs (AMD EPYC, Intel Xeon)."]}